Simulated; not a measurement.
{"formula": "Th3Pt4Al4", "space_group": "Immm", "property": "relaxed structure and formation energy", "method": {"name": "r²SCAN", "program": "our DFT code", "known_error": "On alloys and other crystals with few anions or none in our tests, it missed measured formation enthalpies by 0.05 eV per atom and volumes by 1.5% on average. Its competing phases and elements may have used any of our builds. Put on one zero, their energies agreed within 0.13 meV per atom in nine of ten, but about one magnetic run in fifty ended in another state."}, "notes": ["A learned potential took the relaxation's first steps, and DFT finished it. No distortion of lower symmetry was looked for, except any that an order of spins or orbitals brings, so the crystal may be unstable against one.", "The values with spin–orbit coupling rest on a further run, with no atom moved. All the others leave it out. In our tests on ThN and ThTe, the coupling raised the formation energy by 0.01 eV per atom in our DFT code, but by 0.06 and 0.03 in VASP.", "The hull is built from a list of measured and predicted phases of these elements, in the same method. Most of those were relaxed by a learned potential and then loosely by DFT, which in a few left the potential's cell as it was.", "In our tests the cohesive energies of 22 transition metals missed by 0.4 eV per atom on average, and a compound carries its elements' errors in proportion.", "In our tests the cohesive energies of Th to Cm missed by up to 1 eV per atom.", "The states at the Fermi level are averaged over about 0.1 eV.", "A label such as Th1 counts that element's sites, in the structure's order.", "The formation energy is relative to fcc Th, fcc Pt and fcc Al.", "Our list of phases has no other structure of this formula, so none was compared.", "Thorium has no stable isotope, so this crystal is radioactive."], "structure": {"cell": {"a": 4.206, "b": 7.276, "c": 14.424}, "sites": [["Th", "2a", 0, 0, 0], ["Th", "4j", 0.5, 0, 0.3804], ["Pt", "4h", 0, 0.2104, 0.5], ["Pt", "4i", 0, 0, 0.2194], ["Al", "8l", 0, 0.3074, 0.3221]], "relaxed_in": "r²SCAN", "before_relaxation": {"source": "a guess, made by putting other elements into another crystal's structure, and relaxing or resizing it with learned potentials", "space_group": "Immm", "cell": {"a": 4.201, "b": 7.322, "c": 14.302}, "sites": [["Th", "2a", 0, 0, 0], ["Th", "4j", 0.5, 0, 0.3836], ["Pt", "4h", 0, 0.2109, 0.5], ["Pt", "4i", 0, 0, 0.2208], ["Al", "8l", 0, 0.3082, 0.3215]]}}, "values": {"formation_energy_eV_per_atom": -1.196, "energy_above_hull_meV_per_atom": 0, "cohesive_energy_eV_per_atom": 6.19, "band_gap_eV": 0.0, "states_at_fermi_level_per_eV_per_atom": 0.58, "unenhanced_sommerfeld_coefficient_mJ_per_K2_per_mol_of_atoms": 1.37, "density_g_per_cm3": 11.92, "volume_Å3_per_atom": 20.06, "magnetic_order": "none", "formation_energy_with_spin_orbit_eV_per_atom": -1.201, "band_gap_with_spin_orbit_eV": 0.0, "states_at_fermi_level_with_spin_orbit_per_eV_per_atom": 0.52, "dimensions_of_bonding": 3, "is_polar": false, "nearest_neighbours_Å": {"Pt–Al": 2.6, "Th–Pt": 2.98}, "neighbours": {"Th1": "6 Pt (4 at 2.98 and 2 at 3.16 Å)", "Th2": "6 Pt (4 at 3.12 and 2 at 3.13 Å), 6 Al (4 at 3.18 and 2 at 3.24 Å) and 1 Th at 3.45 Å", "Pt1": "2 Al at 2.66 Å (149° apart), 6 Th (2 at 2.98 and 4 at 3.12 Å) and 1 Pt at 3.06 Å", "Pt2": "6 Al (4 at 2.60 and 2 at 2.68 Å) and 3 Th (2 at 3.13 and 1 at 3.16 Å)", "Al": "4 Pt (2 at 2.60, 1 at 2.66 and 1 at 2.68 Å), 3 Al (1 at 2.80 and 2 at 3.07 Å) and 3 Th (2 at 3.18 and 1 at 3.24 Å)"}, "lowest_mixture_of_other_formulas": [{"formula": "ThPtAl", "space_group": "P-62m", "share_of_atoms": 0.477, "formation_energy_eV_per_atom": -1.154, "structure_is_from": "the Materials Project"}, {"formula": "Th2Pt3Al2", "space_group": "Cmcm", "share_of_atoms": 0.318, "formation_energy_eV_per_atom": -1.245, "structure_is_by_analogy": true}, {"formula": "ThPt3Al5", "space_group": "Pnma", "share_of_atoms": 0.204, "formation_energy_eV_per_atom": -1.107, "structure_is_by_analogy": true}], "energy_above_that_mixture_meV_per_atom": -22}, "notes_on_the_results": {"notes": ["The relaxed crystal is itself among the listed phases, one built by analogy with a form of La₃Pt₄Al₄.", "No lower state came from starting with parallel or opposed spins."]}, "run_times": {"relaxation_and_ground_state": ["The learned potential PET-MAD, first guess at the structure, which DFT may not use (11 atoms): 9 s on 4 vCPUs (AMD EPYC).", "Our DFT code, r²SCAN single point, 10 runs (11 atoms): from 5 s (135 k-points, light settings) to 15 s (135 k-points, spin-polarised, light settings) on 4 vCPUs (AMD EPYC), summing to 99 s.", "Our DFT code, r²SCAN single point, 3 runs (22 atoms, spin-polarised, light settings): from 15 s (80 k-points) to 25 s (120 k-points) on 16 vCPUs (AMD EPYC), summing to 56 s.", "Our DFT code, r²SCAN relaxation (11 atoms, 192 k-points, 6 steps): 7 s on 16 vCPUs (AMD EPYC).", "Our DFT code, r²SCAN single point with band energies (11 atoms, 192 k-points, bands at 171 k-points): 7 s on 16 vCPUs (AMD EPYC).", "Our DFT code, r²SCAN single point with density of states (11 atoms, 80 k-points, 640-point k-mesh for the density of states): 6 s on 16 vCPUs (AMD EPYC).", "Our DFT code, r²SCAN+SOC single point with density of states (11 atoms, 80 k-points, 640-point k-mesh for the density of states): 17 s on 16 vCPUs (AMD EPYC).", "Together these used 32 vCPU-minutes."]}}